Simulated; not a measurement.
{"formula": "Pd3PtAu4", "space_group": "I4/mmm", "property": "Mössbauer parameters", "of": {"nucleus": "197Au"}, "method": {"name": "r²SCAN", "program": "dft", "known_error": "Those of linear gold(I) were 11 to 38% too small, and those of square-planar gold(III) up to 1.9 mm/s off, most of all where the measured one is near zero."}, "notes": ["Spin–orbit coupling is left out, which can move the gradients at and beside Pt and Au. In our tests it moved some heavy elements' by next to nothing, and Bi's in Bi₂Se₃ by over half."], "structure": {"cell": {"a": 4.01, "c": 16.112}, "sites": [["Pd", "2a", 0, 0, 0], ["Pd", "4e", 0, 0, 0.2503], ["Pt", "2b", 0, 0, 0.5], ["Au", "8g", 0, 0.5, 0.1255]], "relaxed_in": "r²SCAN", "starting_structure": "a calculated one from the Alexandria database"}, "values": {"sites": {"Au": {"isomer_shift_mm_per_s": null, "quadrupole_splitting_mm_per_s": 0.24, "Vzz_1e21_V_per_m2": 2.11, "asymmetry": 0.63, "Vzz_axis": "at right angles to c"}}}, "ground_state": {"method": "r²SCAN", "program": "dft", "energy_above_hull_meV_per_atom": 43, "magnetic_order": "none"}, "notes_on_the_results": {"notes": ["The parameters are for atoms at rest. Velocities are for the γ ray of 77.3 keV. The splitting has the sign of eQVzz, for the ground level's tabulated quadrupole moment Q of +547 mb (Stone, IAEA, INDC(NDS)-0833, 2021).", "At Au the isomer shift comes out as 0.00 mm/s.", "By Löwdin's projections in the DFT code, Au's d orbitals hold 9.72 electrons, and dxy + dx²−y² − (dxz + dyz)/2 − dz² is 0.00, with z along the axis of Vzz. These counts move charge from anions to cations, so they compare only between sites with like neighbours, and to about 0.03 electron. A positive imbalance makes Vzz more positive, but uneven p orbitals, which aren't counted, often outweigh it.", "The isomer shift is against a source in Pt, from the density at the nucleus by a straight line that is fitted to the measured shifts of 12 sites. It misses those by nearly a fifth of their range, so the shift isn't given as a value."]}, "run_times": {"this_property": ["r²SCAN single point with electric field gradients (8 atoms, 3,087 k-points): 48 s on 4 vCPUs (Intel Xeon).", "r²SCAN single point with electric field gradients on a coarser k-mesh as a check (8 atoms, 1,600 k-points): 40 s on 4 vCPUs (Intel Xeon).", "r²SCAN single point (8 atoms, 675 k-points): 18 s on 4 vCPUs (AMD EPYC).", "Together these used 7.1 vCPU-minutes."]}}